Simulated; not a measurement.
{"formula": "Rb2PaO4", "space_group": "I4/mmm", "property": "band gap", "method": {"name": "HSE06, without phonons or spin–orbit coupling", "program": "dft", "known_error": "We have no test on such magnets, and in our tests on 44 magnetic insulators of 3d metals HSE06 missed the measured gap by 0.7 eV on average."}, "notes": ["The least direct gap is taken within one spin.", "Spin–orbit coupling, which is left out, may narrow this gap, as it does those of UO₃'s forms by 0.4 to 1.0 eV (Wei et al., 2025).", "Without it, HSE06's gaps for four of those are 0.3 to 1.3 eV wider than the measured ones.", "HSE06 with spin–orbit coupling isn't set up here for magnets.", "Coordinates of k are in the reciprocal axes of the conventional cell.", "The remaining notes are on the crystal's structure and ground state.", "Few compounds of Pa have been made, so a missing competing phase is likelier than usual.", "Without a U, r²SCAN can turn an insulating oxide or halide with moments into a metal.", "r²SCAN can give a metal moments that are too large, or that the real one lacks, and can choose the wrong order."], "caution": "The crystal's structure or ground state is in some doubt; see the notes after the results.", "structure": {"cell": {"a": 4.436, "c": 13.986}, "sites": [["Rb", "4e", 0, 0, 0.3478], ["Pa", "2a", 0, 0, 0], ["O", "4c", 0, 0.5, 0], ["O", "4e", 0, 0, 0.1437]], "relaxed_in": "r²SCAN", "starting_structure": "a calculated one from the Alexandria database"}, "values": {"band_gap_eV": 0.61, "gap_type": "indirect", "valence_top_at": "zone-boundary point k = (0, 0, 1)", "conduction_bottom_at": "zone-boundary point k = (0.5, 0.5, 0)", "least_direct_gap_eV": 0.94, "least_direct_gap_at": "zone-boundary point k = (0.5, 0.5, 0)", "band_gap_with_spin_orbit_eV": null, "sizes_of_the_largest_moments_within_atomic_spheres_μB": {"O": 0.32, "Pa": 0.13}}, "ground_state": {"method": "r²SCAN", "program": "dft", "energy_above_hull_meV_per_atom": 72, "band_gap_eV": 0.0, "band_gap_with_spin_orbit_eV": 0.0, "magnetic_order": "ferromagnetic", "kind_of_order_is_decided_in_this_method": false}, "notes_on_the_results": {"notes": ["Both edges belong to the minority spin.", "The structure was relaxed as a metal's, since r²SCAN leaves it no gap.", "The remaining notes are on the crystal's structure and ground state.", "The magnetic order is undecided, since the lowest states are too close to rank with confidence.", "Spin–orbit coupling takes the ground state's density of states at the Fermi level from 0.23 to 0.46 per eV per atom.", "Spin–orbit coupling takes the ground state's largest spin moment from 0.27 to 0.07 μB."]}, "run_times": {"this_property": ["HSE06 single point with band energies, 2 runs (7 atoms, 147 k-points, spin-polarised): 2.1 min (bands at 6 k-points) and 2.2 min (bands at 4 k-points) on 16 vCPUs (Intel Xeon).", "PBEsol+U single point (7 atoms, 32 k-points, spin-polarised): 6 s on 4 vCPUs (Intel Xeon).", "HSE06 single point (7 atoms, 147 k-points, spin-polarised): 66 s on 16 vCPUs (Intel Xeon).", "Together these used 86 vCPU-minutes."]}}